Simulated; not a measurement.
{"formula": "V2C", "space_group": "Pbcn", "property": "relaxed structure and ground state", "method": {"name": "r²SCAN", "program": "dft", "in_general": "The crystal is relaxed with density functional theory in a plane-wave PAW code, using r²SCAN, a meta-GGA functional, with spin. DFT starts from a learned potential's guess (PET-MAD or PET-OMat) where that lies near the starting structure, and from the starting structure too where the guess goes far. A few collinear magnetic orders are tried wherever a moment survives, and the relaxation keeps the starting symmetry unless such an order lowers it. All this is at 0 K, for perfectly ordered crystals, without zero-point energy, spin–orbit coupling, a Hubbard U or long-range dispersion forces."}, "structure": {"cell": {"a": 4.511, "b": 5.738, "c": 5.002}, "sites": [["V", "8d", 0.2427, 0.1169, 0.0758], ["C", "4c", 0, 0.3746, 0.25]], "relaxed_in": "r²SCAN", "starting_structure": "a measured one from the Crystallography Open Database", "before_relaxation": {"space_group": "Pbcn", "cell": {"a": 4.567, "b": 5.744, "c": 5.026}, "sites": [["V", "8d", 0.247, 0.132, 0.079], ["C", "4c", 0, 0.38, 0.25]]}}, "values": {"volume_Å3_per_atom": 10.79, "density_g_per_cm3": 5.84, "formation_energy_eV_per_atom": -0.563, "cohesive_energy_eV_per_atom": 6.22, "band_gap_eV": 0.0, "magnetic_order": "none"}, "measured": ["Measured at an unlisted temperature: a = 4.567 Å, b = 5.744 Å and c = 5.026 Å (Dopovidi Akademii Nauk Ukrains'koi RSR, Seriya A: Fiziko-Matematichni Ta Tekhnichni Nauki 41, 387, 1979; COD 1533881). The relaxed volume is 1.8% smaller. In the measured cell, the relaxed fractional coordinates put every atom within 0.09 Å of its measured place."], "notes_on_the_results": {"notes": ["Relaxed V₂C: space group Pbcn, 12 atoms in the primitive cell, 10.79 Å³ per atom, 5.84 g/cm³", "Neighbours: V has 3 C (1 at 2.00, 1 at 2.01 and 1 at 2.04 Å) and 12 V at 2.68 to 2.93 Å. C has 6 V (2 at 2.00, 2 at 2.01 and 2 at 2.04 Å) [CV₆ octahedron, angles 87 to 93°].", "Formation energy: −0.563 eV per atom, from bcc V (space group Im-3m) and graphite (space group P6_3/mmc).", "Magnetism: no moments. No lower state came from starting with parallel or opposed spins.", "Band gap (r²SCAN): none, so it is a metal. The density of states at the Fermi level, averaged over about 0.1 eV, is 0.46 per eV per atom."]}, "run_times": {"this_calculation": ["r²SCAN single point, 9 runs (12 atoms): from 12 s (72 k-points, spin-polarised) to 41 s (252 k-points, spin-polarised, light settings) on 4 vCPUs (Intel Xeon), summing to 4.0 min.", "r²SCAN single point, 2 runs (12 atoms, 252 k-points, spin-polarised, light settings): 8 to 9 s each on 16 vCPUs (Intel Xeon).", "r²SCAN relaxation (12 atoms, 300 k-points, 7 steps): 12 s on 16 vCPUs (Intel Xeon).", "r²SCAN single point with band energies (12 atoms, 350 k-points, bands at 300 k-points): 10 s on 16 vCPUs (Intel Xeon).", "Together these used 26 vCPU-minutes."]}}